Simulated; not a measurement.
{"formula": "KMnCl3", "space_group": "P4/mbm", "property": "orbital make-up of the electronic states", "method": {"name": "r²SCAN+U (U = 1.7 eV on Mn), with Löwdin's projections of the states", "program": "our DFT code", "known_error": "In our tests on eleven compounds of Cr to Ni, VASP's U, which acts on other orbitals than our DFT code's, gave the d states 1 to 9 points more of the valence edge, in one made the lowest empty state another band's, and moved the d states' centre up by up to 0.4 eV and the anion's p down by up to 0.6 in the five where those were compared, while another choice of orbitals often changes a share by 10 to 60% of itself."}, "notes": ["Our DFT code projects the states on free atoms' orbitals, made orthogonal by Löwdin's method, and our own script averages over energy, so counts and shares are approximate.", "A shell's centre is the mean energy of the middle 80% of its filled states, over all its element's atoms, and its marks are the means around their 10% and 90% points. Its count includes its share of the bonds, so a formally empty shell has one too.", "Energies are from the valence-band top, and states are counted down to −12 eV, or −17 for K 3p and Cl 3p. A shell may have gaps between its marks, so its centre is a mean and needn't be a level. Weight in a distant band can pull a mark far out, and the centre too.", "The U lowers the filled states of the shell that it acts on and raises the empty ones, so these figures depend on its size.", "The shares of the highest filled and the lowest empty state are means over any states that are degenerate with them. Those within 0.3 eV can differ, since a flatter band nearby can outweigh that state.", "The rest of the states lies in shells that aren't named, such as most elements' outer s, or in no orbital, as between the atoms. Most metals' empty p shells aren't projected on, so their neighbours' counts and shares take in part of that weight.", "The remaining notes are on the crystal's structure and ground state.", "In our tests on five chlorides and bromides, the gap in r²SCAN with a U was up to 1.5 eV too narrow.", "r²SCAN+U can choose the wrong magnetic order, or give one to a crystal that really has none."], "caution": "The crystal's structure or ground state is in some doubt; see the notes after the results.", "values": {"filled_shells": {"K 3p": {"electrons_per_atom": 6.0, "centre_eV": -11.77, "lower_mark_eV": -11.8, "upper_mark_eV": -11.7}, "Mn 3d": {"electrons_per_atom": 5.2, "centre_eV": -2.41, "lower_mark_eV": -3.7, "upper_mark_eV": -0.3}, "Cl 3p": {"electrons_per_atom": 5.7, "centre_eV": -1.73, "lower_mark_eV": -3.5, "upper_mark_eV": -0.6}}, "shares_within_0.3_eV_of_the_valence_band_top_percent": {"Cl 3p": 62, "Mn 3d": 36, "the rest": 2}, "shares_within_0.3_eV_of_the_conduction_band_bottom_percent": {"Mn 3d": 73, "Cl 3p": 2, "the rest": 25}, "shares_of_the_highest_filled_state_percent": {"Cl 3p": 65, "Mn 3d": 33, "the rest": 2}, "shares_of_the_lowest_empty_state_percent": {"Mn 3d": 67, "the rest": 32}}, "structure": {"cell": {"a": 6.979, "c": 5.142}, "sites": [["K", "2c", 0, 0.5, 0.5], ["Mn", "2a", 0, 0, 0], ["Cl", "2b", 0, 0, 0.5], ["Cl", "4g", 0.1939, 0.6939, 0]], "relaxed_in": "r²SCAN+U (U = 1.7 eV on Mn)", "starting_structure": "a calculated one from the Materials Cloud three-dimensional crystals database, as copied in the data set Massive Atomic Diversity"}, "ground_state": {"method": "r²SCAN+U", "program": "our DFT code", "energy_above_hull_meV_per_atom": 10, "magnetic_order": "antiferromagnetic"}, "notes_on_the_results": {"notes": ["The highest energy at which K 3p holds most of the states is −11.67 eV, and the next band begins 7.00 eV above that.", "The remaining notes are on the crystal's structure and ground state.", "The crystal lies 10 meV per atom above another structure of this formula, one from the Materials Project in space group Pnma."]}, "run_times": {"this_property": ["Our DFT code, r²SCAN+U single point with density of states (20 atoms, 48 k-points, 384-point k-mesh for the density of states, spin-polarised): 59 s on 16 vCPUs (AMD EPYC)."]}}